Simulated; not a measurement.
{"formula": "Ta2Mn3Sn", "space_group": "P6_3/mmc", "property": "relaxed structure and formation energy", "method": {"name": "r²SCAN", "program": "dft", "known_error": "On magnetic metals in our tests, it missed measured formation enthalpies by 0.08 eV per atom and volumes by 2% on average. Its competing phases and elements may have used any of our builds. Put on one zero, their energies agreed within 0.13 meV per atom in nine of ten, but about one magnetic run in fifty ended in another state."}, "notes": ["A learned potential took the relaxation's first steps, and DFT finished it. No distortion of lower symmetry was looked for, except any that an order of spins or orbitals brings, so the crystal may be unstable against one.", "The values with spin–orbit coupling rest on a further run, with no atom moved and the spins started along c. All the others leave it out.", "The hull is built from a list of measured and predicted phases of these elements, in the same method. Most of those were relaxed by a learned potential and then loosely by DFT, which in a few left the potential's cell as it was.", "In our tests the cohesive energies of 22 transition metals missed by 0.4 eV per atom on average, and a compound carries its elements' errors in proportion.", "The states at the Fermi level are averaged over about 0.1 eV.", "Our list of phases has no other structure of this formula, so none was compared.", "r²SCAN puts grey tin, the reference for Sn, about 0.1 eV per atom too far below white tin, the metal (against the real difference in Mehl et al., arXiv:2010.07168). So a metal's formation energy can be about 0.1 eV too high for each Sn atom, as our fit to measured intermetallics also finds, with a wide scatter. That changes its energy above the hull only where elemental Sn is a competing phase.", "A non-collinear magnetic order, of which none was calculated, may be lower.", "r²SCAN can give a metal moments that are too large, or that the real one lacks, and can choose the wrong order.", "r²SCAN's large moments on Mn made several metals' volumes over 5% too large in our tests."], "caution": "Some of these results are doubtful; see the notes after them.", "structure": {"cell": {"a": 5.099, "c": 8.445}, "sites": [["Ta", "4f", "1/3", "2/3", 0.0666], ["Mn", "6h", 0.823, 0.646, 0.25], ["Sn", "2a", 0, 0, 0]], "relaxed_in": "r²SCAN", "before_relaxation": {"source": "a guess, made by putting other elements into a structure that a learned potential had relaxed, and scaling its cell", "space_group": "P6_3/mmc", "cell": {"a": 5.045, "c": 8.312}, "sites": [["Ta", "4f", "1/3", "2/3", 0.0674], ["Mn", "6h", 0.8254, 0.6508, 0.25], ["Sn", "2a", 0, 0, 0]]}}, "values": {"formation_energy_eV_per_atom": -0.048, "energy_above_hull_meV_per_atom": 56, "cohesive_energy_eV_per_atom": 4.86, "band_gap_eV": 0.0, "states_at_fermi_level_per_eV_per_atom": 0.55, "unenhanced_sommerfeld_coefficient_mJ_per_K2_per_mol_of_atoms": 1.3, "density_g_per_cm3": 11.27, "volume_Å3_per_atom": 15.84, "magnetic_order": "antiferromagnetic", "kind_of_order_is_decided_in_this_method": true, "net_moment_μB_per_formula_unit": 0.0, "formation_energy_with_spin_orbit_eV_per_atom": -0.052, "band_gap_with_spin_orbit_eV": 0.0, "states_at_fermi_level_with_spin_orbit_per_eV_per_atom": 0.55, "dimensions_of_bonding": 3, "is_polar": false, "nearest_neighbours_Å": {"Mn–Mn": 2.39, "Mn–Sn": 2.63, "Ta–Mn": 2.98}, "neighbours": {"Ta": "9 Mn (6 at 2.98 and 3 at 3.01 Å), 3 Sn at 3.00 Å and 4 Ta (1 at 3.10 and 3 at 3.15 Å)", "Mn": "4 Mn (2 at 2.39 and 2 at 2.71 Å), 2 Sn at 2.63 Å and 6 Ta (4 at 2.98 and 2 at 3.01 Å) [icosahedron]", "Sn": "6 Mn at 2.63 Å and 6 Ta at 3.00 Å [icosahedron]"}, "lowest_mixture_of_other_formulas": [{"formula": "TaMn", "space_group": "Pm-3m", "share_of_atoms": 0.667, "formation_energy_eV_per_atom": -0.131, "structure_is_by_analogy": true}, {"formula": "Mn3Sn2", "space_group": "Pnma", "share_of_atoms": 0.278, "formation_energy_eV_per_atom": -0.062, "structure_is_from": "the Materials Project"}, {"formula": "Sn", "share_of_atoms": 0.056}], "energy_above_that_mixture_meV_per_atom": 56}, "notes_on_the_results": {"notes": ["The formation energy is relative to bcc Ta, antiferromagnetic δ-Mn (lower in r²SCAN than its usual form) and grey Sn.", "In its magnetic order, a distortion strains the crystal by up to 0.7% and shifts atoms by up to 0.08 Å, which is averaged out in the structure that is given."]}, "run_times": {"relaxation_and_ground_state": ["The learned potential PET-OMat, first guess at the structure, which DFT may not use (12 atoms): 11 s on 4 vCPUs (AMD EPYC).", "r²SCAN single point, 4 runs (12 atoms, spin-polarised): from 34 s (75 k-points) to 66 s (320 k-points, light settings) on 4 vCPUs (Intel Xeon), summing to 3.7 min.", "r²SCAN relaxation, 6 runs (spin-polarised): from 21 s to 58 s (both of those: 12 atoms, 320 k-points, 7 steps) on 16 vCPUs, summing to 3.5 min.", "r²SCAN single point, 7 runs (12 atoms): from 11 s (320 k-points, light settings) to 33 s (320 k-points, spin-polarised, light settings) on 4 vCPUs (Intel Xeon), summing to 2.8 min.", "r²SCAN single point, 26 runs (spin-polarised): from 6 s (12 atoms, 320 k-points, light settings) to 46 s (24 atoms, 224 k-points) on 16 vCPUs, summing to 8.9 min.", "r²SCAN single point with band energies (24 atoms, 224 k-points, bands at 198 k-points, spin-polarised): 2.6 min on 16 vCPUs (Intel Xeon).", "r²SCAN single point with density of states (24 atoms, 54 k-points, 432-point k-mesh for the density of states, spin-polarised): 40 s on 16 vCPUs (AMD EPYC).", "r²SCAN+SOC single point with density of states (24 atoms, 54 k-points, 432-point k-mesh for the density of states): 3.3 min on 16 vCPUs (Intel Xeon).", "Together these used 5.5 vCPU-hours."]}}